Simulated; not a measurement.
{"formula": "PdS", "space_group": "P4_2/m", "property": "relaxed structure and ground state", "method": {"name": "optB88-vdW", "program": "VASP 6.6.1", "in_general": "The crystal is relaxed with density functional theory in VASP, a plane-wave PAW code, using optB88-vdW, a nonlocal van der Waals functional, with spin. DFT starts from a learned potential's guess (PET-MAD or PET-OMat) where that lies near the starting structure, and from the starting structure too where the guess goes far. A few collinear magnetic orders are tried wherever a moment survives, and the relaxation keeps the starting symmetry unless such an order lowers it. All this is at 0 K, for perfectly ordered crystals, without zero-point energy, spin–orbit coupling or a Hubbard U. VASP gives the energies, forces and stresses, and our own optimiser moves the atoms and the cell, with the stress corrected for the finite cutoff."}, "values": {"volume_Å3_per_atom": 17.75, "density_g_per_cm3": 6.48, "formation_energy_eV_per_atom": -0.418, "band_gap_eV": 0.0, "magnetic_order": "none"}, "structure": {"cell": {"a": 6.519, "c": 6.682}, "sites": [["Pd", "2c", 0, 0.5, 0], ["Pd", "2e", 0, 0, 0.25], ["Pd", "4j", 0.4695, 0.258, 0], ["S", "8k", 0.1937, 0.3073, 0.2285]], "relaxed_in": "optB88-vdW", "starting_structure": "a measured one from the Crystallography Open Database", "before_relaxation": {"space_group": "P4_2/m", "cell": {"a": 6.429, "c": 6.611}, "sites": [["Pd", "2c", 0, 0.5, 0], ["Pd", "2e", 0, 0, 0.25], ["Pd", "4j", 0.4678, 0.2571, 0], ["S", "8k", 0.1936, 0.3075, 0.229]]}}, "measured": ["Measured at an unlisted temperature: a = 6.429 Å and c = 6.611 Å (Brese et al., Acta Crystallographica C, 1985; COD 9013399). The relaxed volume is 3.9% larger. In the measured cell, the relaxed fractional coordinates put every atom within 0.02 Å of its measured place."], "notes_on_the_results": {"notes": ["Relaxed PdS: space group P4_2/m, 16 atoms in the primitive cell, 17.75 Å³ per atom, 6.48 g/cm³", "Neighbours: Pd1 has 4 S at 2.35 Å [PdS₄ square, angles 81 to 99°]. Pd2 has 4 S at 2.37 Å [PdS₄ square]. Pd3 has 4 S (2 at 2.36 and 2 at 2.38 Å) [PdS₄ square, angles 80 to 100°]. S has 4 Pd at 2.35 to 2.38 Å. The shortest Pd–Pd distance is 3.18 Å.", "Formation energy: −0.418 eV per atom, from fcc Pd (space group Fm-3m, ferromagnetic in optB88-vdW, unlike the real metal) and orthorhombic S₈ (space group Fddd).", "Magnetism: no moments. No lower state came from starting with parallel spins.", "Band gap (optB88-vdW): none, or under 0.05 eV, as the valence and conduction bands touch or nearly do. They are at most 0.03 eV apart, and the search goes no further. The density of states at the Fermi level, averaged over about 0.1 eV, is 0.02 per eV per atom."]}, "run_times": {"this_calculation": ["VASP, optB88-vdW single point, 4 runs (16 atoms): from 36 s (3×3×3 k-mesh, spin-polarised, light settings) to 98 s (96 k-points, spin-polarised, light settings) on 32 vCPUs (Intel Xeon), summing to 4.4 min.", "The learned potential PET-OMat, finite-difference Hessian to precondition DFT's relaxation (16 atoms): 9 s on 4 vCPUs (Intel Xeon).", "VASP, optB88-vdW relaxation (16 atoms, 96 k-points, 3 steps): 3.6 min on 32 vCPUs (Intel Xeon).", "VASP, optB88-vdW single point with band energies (16 atoms, 144 k-points, bands at 301 k-points): 6.0 min on 32 vCPUs (Intel Xeon).", "Together these used 7.5 vCPU-hours."]}}